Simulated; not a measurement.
{"about": "The threshold displacement energy is the least kinetic energy that one atom of a crystal has to be given for a defect to be left behind. It decides which ions and electrons damage the crystal in plasma etching, ion implantation and electron microscopy, and it depends strongly on the direction of the kick.", "case": "Ga, bonded to 4 P, in GaP (zinc blende structure), kicked in one direction (about 3° off [1 1 1], 3° from pointing at a bonded neighbour)", "series": ["Displacing Ga, bonded to 4 P, in GaP (zinc blende structure), as the kick's direction (indexed in cubic axes) changes", "Displacing an atom A, bonded to 4 X, in crystals AX of the zinc blende structure, with the kick's direction fixed (about 3° off [1 1 1], 3° from pointing at a bonded neighbour), as the crystal changes"], "method": "Born–Oppenheimer molecular dynamics in r²SCAN, in VASP (plane waves to 300 eV, the PAW files Ga, P, one mean-value k-point, no spin, and Gaussian smearing of 0.1 eV), in a cell of 144 atoms at the lattice constants of r²SCAN. One atom of the relaxed crystal is given the kick, and our own velocity Verlet integrator moves the atoms on VASP's forces. Friction on the half of the atoms that lie farthest from the kick stands in for the rest of the crystal. A trajectory ends once every atom is back on a site of its own element, though not necessarily its first one, or once the damage has stopped changing. What is left is then relaxed, and counts as damage if an atom is still out of place and the cell lies over 0.5 eV above the perfect one. The kick is raised in strides of 20%, or more while no atom gets far, and the first stride that leaves damage is halved. Where an atom first went over 1.8 bonds and came back, at under two thirds of the threshold, the kicks 9.5% on either side are tried too.", "limits": "The nuclei are classical and start at rest, with no thermal or zero-point motion, which would blur the threshold. The electrons stay in their lowest state without spin, so excited states and doping play no part. The cell as a whole is neutral, though a vacancy and an interstitial in it can take opposite charges. Damage counts as lasting if it's still there at the end, however small the barrier to its healing, so much of it may not survive at room temperature. A stronger kick doesn't always leave more damage, and a narrow window of damage can be missed between the kicks that were tried, or below them.", "tests_of_the_method": "The cell's size, the friction and the rules for ending a trajectory were tested without DFT, on 180 thresholds in eight classical models of Si, diamond, SiC, GaN, CdTe, quartz and MgO, against longer runs in cells of about 4,000 atoms with no friction, and with the damage relaxed in both. Of the thresholds for any damage, 60% were the same and 86% within 20%, but 8% differed by over a factor of 1.5, and those for a vacancy and an interstitial did about as well. In the same models a search in steps of 9.5% found a lower window of damage in a tenth of the cases, a median 30% lower. The PAW files' errors at short range are from two free atoms' energy in r²SCAN, in VASP at 400 eV, less that with all electrons, in PySCF. Of 24 relaxed vacancy–interstitial pairs that were drawn at random (in Al2O3, AlN, GaAs, Ge, MgO, Si3N4, SiC, SiGe, SiO2), and run for 0.5 ps at about 250 K, 24 lasted. ", "lab_check": "In tetrahedral semiconductors this method passed its check against measurements. It sets r²SCAN's least threshold for a vacancy and an interstitial, over 10 to 16 directions, against one study's least threshold for each atom, as measured by irradiation with electrons: Si in Si, 10.4 against 12.9 eV (−19%, Loferski and Rappaport, Phys. Rev. 111, 432 (1958)); Ge in Ge, 9.52 against 14.5 eV (−34%, Loferski and Rappaport, Phys. Rev. 111, 432 (1958)); C in diamond, 31.1 against 35 eV (−11%, Phys. Rev. B 14, 3690 (1976)); C in SiC (3C), 18 against 21 eV (−14%, Limoge, C. R. Physique 9, 370 (2008)); As in GaAs, 10.4 against 10 eV (+4%, Barry et al., IEEE Trans. Nucl. Sci. 37, 1726 (1990)); P in InP, 10.4 against 8 eV (+30%, Massarani and Bourgoin, Phys. Rev. B 34, 2470 (1986)); Ga in GaN, 23.7 against 19 eV (+25%, IEEE Trans. Nucl. Sci. (2002)). The median error is 19%, against a pass mark of 25%. Of the 13 pairs whose measured values differ by a factor of 1.5 or more, 11 are in the right order, against a mark of 80%, and the error in their log ratios is 32% of those ratios' size, against a mark of 50%. Our rule for an empty site was changed after InP's first results had been seen. That is 7 of the 14 atoms that were planned, and the rest were left out for their cost and their little use in chips. Indium in InP wasn't among them, as its two measurements disagree (3 to 4 eV, and 6.7), but our 10.4 eV is at least 55% over both, and with 6.7 the pairs' order would just miss its mark. Our damage may be among any element and has to last only a picosecond or less, whereas a measurement is put down to one element, and sees only defects that last far longer.", "crystal_in_r²SCAN": {"name": "GaP (zinc blende structure)", "axes_in_which_directions_are_indexed_Å": {"a": [5.467, 0.0, 0.0], "b": [0.0, 5.467, 0.0], "c": [0.0, 0.0, 5.467]}, "volume_per_atom_Å³": 20.42, "masses_Da": {"Ga": 69.72, "P": 30.97}, "shortest_distance_between_the_supercell's_images_Å": 15.9, "the_struck_atom's_bonds_Å": {"P": [2.37, 2.37, 2.37, 2.37]}, "the_struck_atom's_Bader_charge": 0.8, "mean_Bader_charges": {"Ga": 0.8, "P": -0.8}}, "direction": {"name": "about 3° off [1 1 1], 3° from pointing at a bonded neighbour", "unit_vector": [0.612, 0.579, 0.538], "atoms_near_its_line": [{"element": "P", "ahead_Å": 2.36, "aside_Å": 0.12}, {"element": "Ga", "ahead_Å": 3.15, "aside_Å": 2.25}, {"element": "Ga", "ahead_Å": 3.26, "aside_Å": 2.08}]}, "threshold_displacement_energy_in_r²SCAN": {"for_any_lasting_damage": {"eV": 13.7, "between_eV": [13.1, 14.3]}, "for_a_vacancy_and_an_interstitial": {"eV": 13.7, "between_eV": [13.1, 14.3]}, "about": "Each is the middle of the two kicks that it lies between. The second needs an empty site: one that is left over when as many sites as possible are each given an atom of their own, within 0.8 of their shortest bond, or 0.65 for an atom of another element that has a nearer site. The second is usually sought up to three times the first, or 153 eV. The first also counts switched bonds and swapped atoms, if they cost over 0.5 eV. Either counts damage among any of the crystal's elements, and not only the struck one."}, "kicks_tried_in_r²SCAN": [{"kick_eV": 6.91, "outcome": "no damage: the crystal healed", "farthest_move_of_the_struck_atom_Å": 1.46, "most_kinetic_energy_of_another_atom_eV": 3.8, "fs": 317, "steps": 79, "drift_in_energy_as_percent_of_the_kick": 0.6}, {"kick_eV": 8.29, "outcome": "no damage: the crystal healed", "farthest_move_of_the_struck_atom_Å": 1.65, "most_kinetic_energy_of_another_atom_eV": 4.7, "fs": 333, "steps": 87, "drift_in_energy_as_percent_of_the_kick": 0.1}, {"kick_eV": 9.95, "outcome": "no damage: the crystal healed", "farthest_move_of_the_struck_atom_Å": 1.28, "most_kinetic_energy_of_another_atom_eV": 5.8, "fs": 217, "steps": 64, "drift_in_energy_as_percent_of_the_kick": 0.0}, {"kick_eV": 11.9, "outcome": "no damage: the crystal healed", "farthest_move_of_the_struck_atom_Å": 1.53, "most_kinetic_energy_of_another_atom_eV": 7.2, "fs": 473, "steps": 109, "drift_in_energy_as_percent_of_the_kick": -1.2}, {"kick_eV": 13.1, "outcome": "no damage: the crystal healed", "farthest_move_of_the_struck_atom_Å": 1.85, "most_kinetic_energy_of_another_atom_eV": 8.1, "fs": 938, "steps": 205, "drift_in_energy_as_percent_of_the_kick": -2.0}, {"kick_eV": 14.3, "outcome": "damage (empty sites: 1 P; atoms between sites or sharing one: 1 Ga and 1 P)", "farthest_move_of_the_struck_atom_Å": 2.04, "most_kinetic_energy_of_another_atom_eV": 8.9, "stored_energy_eV": 7.16, "fs": 637, "steps": 146, "drift_in_energy_as_percent_of_the_kick": -1.3}], "course_of_the_weakest_damaging_kick_in_r²SCAN": {"kick_eV": 14.3, "columns": ["fs", "the struck atom's distance from its site, Å", "its kinetic energy, eV", "the cell's potential energy, eV"], "rows": [[6.63, 0.41, 12.8, 1.43], [8.52, 0.52, 11.58, 2.51], [12.66, 0.74, 7.68, 5.14], [17.6, 0.92, 3.36, 5.28], [25.84, 1.11, 1.04, 3.85], [38.61, 1.28, 0.53, 6.71], [58.6, 1.48, 0.3, 10.52], [86.92, 1.7, 0.21, 10.78], [131.08, 1.96, 0.13, 12.16], [193.7, 1.96, 0.15, 10.81], [292.82, 1.02, 0.43, 10.15], [433.69, 0.33, 0.16, 10.05]], "highest_potential_energy": {"eV": 12.3, "as_percent_of_the_kick": 86, "fs": 141.5, "the_struck_atom's_distance_from_its_site_Å": 2.0}, "most_kinetic_energy_of_another_atom": {"element": "P", "eV": 8.94, "fs": 25.8}, "closest_approaches_Å": {"Ga–Ga": 2.23, "Ga–P": 1.72, "P–P": 1.89}, "error_of_the_PAW_files_for_two_free_atoms_that_close_as_percent_of_the_kick": {"Ga–P": 2.0, "P–P": -0.3}}, "what_it_leaves_in_r²SCAN": {"kick_eV": 14.3, "the_struck_atom_ends": "on its own site, 0.5 Å from its start", "empty_sites": [{"element": "P", "from_the_struck_atom's_site_Å": 2.37}], "atoms_out_of_place": 2, "those_atoms": [{"atom": "another P (number 119)", "moved_Å": 3.93, "nearest_site": "Ga", "from_that_site_Å": 1.42, "from_the_nearest_empty_site_or_its_periodic_image_Å": 3.93, "shares_that_site_with_number": 84, "neighbours_Å": [["P", 2.19], ["P", 2.19], ["Ga", 2.22], ["Ga", 2.84]]}, {"atom": "another Ga (number 84)", "moved_Å": 0.9, "nearest_site": "Ga", "from_that_site_Å": 0.9, "from_the_nearest_empty_site_or_its_periodic_image_Å": 5.38, "shares_that_site_with_number": 119, "neighbours_Å": [["P", 2.22], ["P", 2.25], ["P", 2.27]]}], "atoms_that_took_a_like_atom's_site": 0, "stored_energy_eV": 7.16, "stored_as_percent_of_the_kick": 50}, "energies_by_method": {"about": "Single points in VASP, without spin, on the r²SCAN structures from the kick of 14.3 eV, each less the perfect cell's energy in the same method. They show how far the methods agree on the energies behind the threshold, and aren't thresholds themselves.", "potential_energy_of_its_highest_frame": {"r²SCAN": {"eV": 12.3}, "PBEsol": {"eV": 10.8, "percent_over_r²SCAN": -12.2}, "RPBE": {"eV": 11.14, "percent_over_r²SCAN": -9.4}, "HSE06": {"eV": 12.49, "percent_over_r²SCAN": 1.6}, "with_other_settings": {"r²SCAN on four k-points": {"eV": 12.27, "percent_over_r²SCAN": -0.2}}, "the_methods_agree_on_its_sign": true}, "energy_stored_in_the_relaxed_damage": {"r²SCAN": {"eV": 7.16}, "PBEsol": {"eV": 6.12, "percent_over_r²SCAN": -14.5}, "RPBE": {"eV": 6.21, "percent_over_r²SCAN": -13.2}, "HSE06": {"eV": 7.21, "percent_over_r²SCAN": 0.7}, "with_other_settings": {"r²SCAN on four k-points": {"eV": 7.13, "percent_over_r²SCAN": -0.4}}, "the_methods_agree_on_its_sign": true}, "spin": "In r²SCAN, a start from parallel moments on the atoms around the damage finds no lower state with spin."}, "projectiles_from_r²SCAN's_threshold_for_any_damage": {"about": "The least energy with which each could hand a free atom of this element 13.7 eV, in one head-on collision. These aren't a real ion's thresholds: it loses energy on its way in and pushes on several atoms at once, but in a compound can hand on more by way of another element's atom.", "ions_eV": {"H": 244.0, "He": 66.7, "B": 29.5, "F": 20.4, "Ar": 14.8, "As": 13.7, "Xe": 15.1}, "electron_keV": 329.0}, "structures": {"about": "Lengths are in Å, positions are Cartesian, and atoms are counted from 0.", "primitive_cell": {"symbols": ["Ga", "P"], "cell": [[0.0, 2.7334, 2.7334], [2.7334, 0.0, 2.7334], [2.7334, 2.7334, 0.0]], "positions": [[5.4668, 5.4668, 5.4668], [1.3667, 1.3667, 1.3667]]}, "struck_atom_of_the_primitive_cell": 0, "supercell_in_primitive_vectors": [[-5, 2, 2], [-2, 5, -1], [2, 1, -5]], "struck_atom_of_the_supercell": {"number": 0, "starts_at": [19.134, -5.467, 2.733]}, "supercell_after_the_kick_of_14.3_eV": {"symbols": ["Ga", "P", "Ga", "P", "Ga", "P", "Ga", "P", "Ga", "P", "Ga", "P", "Ga", "P", "Ga", "P", "Ga", "P", "Ga", "P", "Ga", "P", "Ga", "P", "Ga", "P", "Ga", "P", "Ga", "P", "Ga", "P", "Ga", "P", "Ga", "P", "Ga", "P", "Ga", "P", "Ga", "P", "Ga", "P", "Ga", "P", "Ga", "P", "Ga", "P", "Ga", "P", "Ga", "P", "Ga", "P", "Ga", "P", "Ga", "P", "Ga", "P", "Ga", "P", "Ga", "P", "Ga", "P", "Ga", "P", "Ga", "P", "Ga", "P", "Ga", "P", "Ga", "P", "Ga", "P", "Ga", "P", "Ga", "P", "Ga", "P", "Ga", "P", "Ga", "P", "Ga", "P", "Ga", "P", "Ga", "P", "Ga", "P", "Ga", "P", "Ga", "P", "Ga", "P", "Ga", "P", "Ga", "P", "Ga", "P", "Ga", "P", "Ga", "P", "Ga", "P", "Ga", "P", "Ga", "P", "Ga", "P", "Ga", "P", "Ga", "P", "Ga", "P", "Ga", "P", "Ga", "P", "Ga", "P", "Ga", "P", "Ga", "P", "Ga", "P", "Ga", "P", "Ga", "P"], "cell": [[10.9336, -8.2002, -8.2002], [10.9336, -8.2002, 8.2002], [-10.9336, -8.2002, 8.2002]], "positions": [[19.46, -5.6, 3.06], [14.97, -9.62, -1.41], [19.1, -8.27, 5.5], [14.9, -12.27, 1.3], [19.17, -10.96, 8.22], [15.03, -15.03, 4.11], [21.86, -8.21, 8.18], [17.7, -12.3, 4.1], [19.13, -13.68, 10.95], [15.08, -17.77, 6.81], [13.66, -2.74, 0.01], [9.53, -6.72, -4.21], [13.69, -5.46, 2.75], [9.54, -9.51, -1.66], [16.44, -2.74, 2.71], [12.3, -6.81, -1.36], [13.69, -8.18, 5.51], [9.45, -12.42, 1.55], [16.48, -5.44, 5.45], [12.43, -9.38, 1.76], [13.57, -10.95, 8.31], [9.55, -15.07, 4.16], [16.41, -8.19, 8.21], [12.29, -12.32, 4.17], [19.14, -5.46, 8.07], [15.09, -9.56, 4.2], [13.6, -13.68, 10.91], [9.55, -17.78, 6.84], [16.43, -10.93, 10.89], [12.29, -15.04, 6.89], [19.14, -8.19, 10.92], [14.99, -12.32, 6.92], [13.63, -16.41, 13.64], [9.55, -20.47, 9.55], [10.94, -2.72, 2.75], [6.88, -6.86, -1.36], [8.17, -8.2, 5.53], [4.2, -12.28, 1.3], [10.93, -5.4, 5.52], [6.86, -9.59, 1.36], [13.7, -2.72, 5.44], [9.6, -6.85, 1.39], [8.18, -10.94, 8.27], [4.11, -15.02, 4.09], [10.94, -8.16, 8.2], [6.79, -12.31, 4.17], [13.71, -5.44, 8.18], [9.55, -9.56, 4.18], [16.54, -2.75, 8.07], [12.32, -6.74, 4.21], [10.6, -10.82, 11.2], [6.81, -15.05, 6.86], [13.67, -8.16, 10.89], [9.55, -12.3, 6.88], [16.42, -5.46, 10.92], [12.3, -9.56, 6.87], [10.46, -13.83, 13.13], [6.79, -17.8, 9.56], [13.68, -10.96, 13.47], [9.57, -15.1, 9.57], [5.45, -5.47, 5.44], [1.41, -9.63, 1.34], [8.18, -2.72, 5.45], [4.09, -6.84, 1.36], [10.94, -0.02, 5.51], [6.86, -4.12, 1.36], [5.4, -8.15, 8.19], [1.42, -12.3, 4.09], [8.18, -5.42, 8.18], [4.11, -9.57, 4.11], [10.93, -2.73, 8.19], [6.83, -6.85, 4.11], [8.14, -8.11, 10.85], [4.14, -12.32, 6.92], [10.96, -5.4, 10.89], [6.8, -9.56, 6.89], [13.74, -2.75, 10.9], [9.55, -6.8, 6.85], [8.57, -10.93, 13.08], [4.08, -15.06, 9.57], [10.94, -8.03, 13.53], [7.01, -12.38, 9.75], [13.71, -5.46, 13.7], [9.53, -9.49, 9.55], [10.96, -10.88, 17.3], [6.84, -15.09, 12.32], [5.44, -0.01, 5.47], [1.18, -4.04, 1.54], [8.19, 2.72, 5.52], [4.1, -1.36, 1.36], [2.54, -5.4, 8.07], [-1.37, -9.59, 4.09], [5.42, -2.74, 8.18], [1.34, -6.9, 4.03], [8.17, -0.03, 8.21], [4.14, -4.13, 3.99], [2.73, -8.19, 10.92], [-1.35, -12.31, 6.82], [5.37, -5.43, 10.9], [1.37, -9.58, 6.83], [8.17, -2.74, 10.95], [4.02, -6.78, 6.8], [10.96, -0.09, 10.87], [6.8, -4.09, 6.81], [5.5, -8.2, 13.65], [1.37, -12.3, 9.59], [8.18, -5.44, 13.64], [4.09, -9.57, 9.57], [10.95, -2.74, 13.64], [6.76, -6.75, 9.52], [8.26, -8.25, 16.41], [4.14, -12.29, 12.29], [10.94, -5.45, 16.41], [6.84, -9.52, 12.22], [8.13, -10.92, 19.25], [4.15, -15.0, 15.03], [5.44, 5.47, 5.53], [1.39, 1.42, 1.33], [2.68, -0.05, 8.19], [0.54, -2.23, 6.98], [5.55, 2.72, 8.33], [1.35, -1.29, 4.03], [0.0, -5.54, 11.04], [-4.1, -9.61, 6.89], [2.81, -2.76, 11.1], [-1.37, -6.88, 6.78], [5.46, -0.02, 10.94], [1.13, -4.22, 6.3], [2.73, -5.5, 13.73], [-1.36, -9.57, 9.58], [5.45, -2.76, 13.76], [1.33, -6.82, 9.55], [2.76, -8.23, 16.39], [-1.37, -12.29, 12.31], [5.48, -5.5, 16.41], [1.37, -9.55, 12.31], [5.47, -8.21, 19.13], [1.39, -12.26, 15.04], [-0.04, 0.13, 11.14], [-3.88, -4.01, 6.6], [-0.01, -2.74, 13.73], [-4.07, -6.8, 9.54], [-0.01, -5.46, 16.47], [-4.11, -9.55, 12.29]]}}, "run_times": ["r²SCAN relaxation of the crystal's own cell in VASP (2 atoms): 31 s on 16 vCPUs (AMD EPYC).", "r²SCAN relaxation in VASP (144 atoms): 185 s on 32 vCPUs (AMD EPYC).", "a leg of a r²SCAN trajectory in VASP, 7 runs (144 atoms): 580 to 3,637 s each on 32 vCPUs (AMD EPYC, Intel Xeon).", "r²SCAN relaxation after a trajectory, in VASP (144 atoms): 286 s on 32 vCPUs (AMD EPYC).", "single points in VASP (r²SCAN, PBEsol, RPBE), 3 runs (144 atoms): 117 to 159 s each on 32 vCPUs (AMD EPYC, Intel Xeon).", "single point in VASP (r²SCAN), 4 runs (144 atoms): 171 to 269 s each on 32 vCPUs (AMD EPYC).", "single points in VASP (r²SCAN, HSE06), 3 runs (144 atoms): 1,074 to 1,260 s each on 32 vCPUs (AMD EPYC, Intel Xeon).", "r²SCAN single point in VASP, with Bader's charges by critic2 (144 atoms): 121 s on 32 vCPUs (AMD EPYC)."]}